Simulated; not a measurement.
{"formula": "Y4GaCTe", "space_group": "Cmcm", "property": "orbital make-up of the electronic states", "method": {"name": "r²SCAN, with Löwdin's projections of the states", "program": "our DFT code", "known_error": "In our tests on 61 crystals, our DFT code and VASP agreed within 0.05 eV on a centre and 1 point on a share nine times in ten, but another choice of orbitals often changes a share by 10 to 60% of itself, and typically moves a centre by 0.1 eV, or by 0.3 for an early metal's d and 0.7 for a metal's p."}, "notes": ["Our DFT code projects the states on free atoms' orbitals, made orthogonal by Löwdin's method, and our own script averages over energy, so counts and shares are approximate.", "A shell's centre is the mean energy of the middle 80% of its filled states, over all its element's atoms, and its marks are the means around their 10% and 90% points. Its count includes its share of the bonds, so a formally empty shell has one too.", "Energies are from the Fermi level, and states are counted down to −17 eV. A shell may have gaps between its marks, so its centre is a mean and needn't be a level. Weight in a distant band can pull a mark far out, and the centre too.", "Densities of states are of both spins, and are converged to about 5%, except beside narrow peaks and in dips. Those at the Fermi level are averaged over about 0.1 eV, so beside a steep edge they take in its tail.", "The rest of the states lies in shells that aren't named, such as most elements' outer s, or in no orbital, as between the atoms. Most metals' empty p shells aren't projected on, so their neighbours' counts and shares take in part of that weight.", "The d shell of Y is wide enough to take in part of the neighbours' states, so its weight in the filled states and at the Fermi level can be too high.", "These states are calculated without spin–orbit coupling, which would split Te 5p."], "structure": {"cell": {"a": 6.716, "b": 15.424, "c": 6.752}, "sites": [["Y", "4c", 0, 0.0813, 0.25], ["Y", "4c", 0, 0.4071, 0.25], ["Y", "8d", 0.25, 0.25, 0], ["Ga", "4c", 0, 0.8848, 0.25], ["C", "4c", 0, 0.2461, 0.25], ["Te", "4c", 0, 0.6074, 0.25]], "relaxed_in": "r²SCAN", "starting_structure": "a calculated one from the Alexandria database"}, "values": {"filled_shells": {"Y 4d": {"electrons_per_atom": 2.0, "centre_eV": null, "lower_mark_eV": null, "upper_mark_eV": -0.5}, "Ga 4s": {"electrons_per_atom": 1.2, "centre_eV": -6.2, "lower_mark_eV": -6.6, "upper_mark_eV": -4.6}, "Ga 4p": {"electrons_per_atom": 2.7, "centre_eV": -1.48, "lower_mark_eV": -2.9, "upper_mark_eV": -0.7}, "C 2p": {"electrons_per_atom": 3.3, "centre_eV": -2.7, "lower_mark_eV": -3.8, "upper_mark_eV": -1.6}, "Te 5s": {"electrons_per_atom": 1.6, "centre_eV": -12.99, "lower_mark_eV": -13.1, "upper_mark_eV": -12.6}, "Te 5p": {"electrons_per_atom": 4.4, "centre_eV": -4.78, "lower_mark_eV": -5.3, "upper_mark_eV": -3.6}}, "states_at_the_fermi_level_per_eV_per_atom": 0.56, "mean_states_per_eV_per_atom_in_ranges_from_the_fermi_level": {"−1.5 to 0 eV": 0.43, "−0.3 to 0 eV": 0.43, "0 to 0.3 eV": 0.71, "0 to 1.5 eV": 0.82}, "shares_at_the_fermi_level_percent": {"Y 4d": 84, "Ga 4p": 6, "C 2p": 3, "Te 5p": 1, "the rest": 6}, "states_at_the_fermi_level_per_eV_per_atom_of_its_element": {"Y 4d": 0.82, "Ga 4s": 0.012, "Ga 4p": 0.22, "C 2p": 0.11, "Te 5s": 0.012, "Te 5p": 0.04}}, "ground_state": {"method": "r²SCAN", "program": "our DFT code", "energy_above_hull_meV_per_atom": 100, "magnetic_order": "none"}, "notes_on_the_results": {"notes": ["Part of Y 4d lies far down, among the s bands, which pull its lower mark down to −7.5 eV, and can pull its centre too, which comes out at −2.65 eV, so neither is given as a value.", "Within 1.5 eV of the Fermi level the density of states, per eV and atom and averaged over about 0.1 eV, is highest (1.36) at the upper end of that range. Within 1.5 eV of the Fermi level it is lowest (0.12) at −0.50 eV."]}, "run_times": {"this_property": ["Our DFT code, r²SCAN single point with density of states (14 atoms, 6×6×6 k-mesh, 1,210-point k-mesh for the density of states): 40 s on 16 vCPUs (AMD EPYC)."]}}